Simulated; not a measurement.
{"formula": "Rb2TeOF4", "space_group": "Cmcm", "property": "band gap", "method": {"name": "HSE06, without phonons or spin–orbit coupling, but for the values that name the coupling", "program": "dft"}, "notes": ["HSE06's band edges were sought on its k-mesh, at points where the ground state's bands lie at or near their edges, and where its own levels pointed to a narrower gap. So a place that symmetry doesn't fix is usually taken from those bands, and is only rough.", "The change that spin–orbit coupling makes to the gap is from HSE06 made self-consistent with it.", "Coordinates of k are in the reciprocal axes of the conventional cell."], "structure": {"cell": {"a": 6.435, "b": 13.847, "c": 6.902}, "sites": [["Rb", "4c", 0, 0.0578, 0.25], ["Rb", "4c", 0, 0.7428, 0.25], ["Te", "4c", 0, 0.3932, 0.25], ["O", "4c", 0, 0.2636, 0.25], ["F", "16h", 0.2335, 0.3896, 0.042]], "relaxed_in": "r²SCAN", "starting_structure": "a calculated one, made by putting other elements into a structure from the Materials Project or the Crystallography Open Database and relaxing it with the learned potential PET-OMat"}, "values": {"band_gap_eV": 6.57, "gap_type": "indirect", "valence_top_at": "near k = (0.47, 0, 0)", "conduction_bottom_at": "near k = (0, 1, 0.24)", "least_direct_gap_eV": 6.65, "least_direct_gap_at": "near k = (0, 1, 0.24)", "band_gap_with_spin_orbit_eV": 6.5, "least_direct_gap_with_spin_orbit_eV": 6.58}, "ground_state": {"method": "r²SCAN", "program": "dft", "energy_above_hull_meV_per_atom": 0, "band_gap_eV": 5.6, "band_gap_with_spin_orbit_eV": 5.53, "magnetic_order": "none"}, "notes_on_the_results": {"on_the_method": {"known_error": "In our tests on 19 crystals other than halides to which it gave over 6 eV, HSE06 missed the measured gap, mostly an edge of absorption, by 0.65 eV on average, and was usually too narrow."}}, "run_times": {"this_property": ["HSE06 single point with band energies, 2 runs (16 atoms, 3×3×3 k-mesh): 16 s (bands at 9 k-points) and 24 s (bands at 2 k-points) on 16 vCPUs.", "HSE06+SOC single point with band energies (16 atoms, 3×3×3 k-mesh, bands at 2 k-points): 1.9 min on 32 vCPUs (Intel Xeon).", "Together these used 73 vCPU-minutes."]}}